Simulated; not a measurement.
{"material": "amorphous SiO₂/largely crystalline HfO₂ with an oxide layer of 75% Li and 25% Dy", "family": "dipole layers between amorphous silica and largely crystalline hafnia", "design": {"dopant": "Li", "codopant": "Dy", "share": 25}, "added_cations_1e14_per_cm2": {"Dy": 1.81, "Li": 5.44}, "method": "Learned potentials made this structure. NEP89 quenched the two films, and PET-MAD relaxed them, and then, with every mass set to 25 u, melted the middle of the stack at 5000 K, held it at 3200 K for 4.5 ps, cooled it to 1400 K in 9 ps and then to 100 K, and relaxed it. r²SCAN in our DFT code at 500 eV (PAW, Γ point, dipole correction) then relaxed it for up to 12 steps, towards 0.12 eV/Å. Atoms tagged 0 stayed where the potentials put them, and those tagged 2 moved as one body. The undoped stacks' and crystalline oxides' values were calculated beforehand in our DFT code, with the same PAW files. A threshold shift is the vacuum step of a blank, which is the same stack with a layer of HfO₂, less this stack's. The learned potential is poor for open 4f shells, so it melted Y in place of Dy, and only the DFT relaxation tells the two apart. There Dy is trivalent, with its 4f electrons held in the core, so their levels are left out of the gap.", "check_against_measurements": "This method missed its check: for six elements, differences between mean shifts were 0.32 V off, where 0.25 was allowed and predicting no change gives 0.44. That supports a large change's direction, and not its size. The other quantities are unchecked. Measured with Dy alone, in other stacks: about −0.25 V from a 1 nm cap, of which an unknown share reached the interface (Van Elshocht et al., Journal of Vacuum Science and Technology B 27, 209, 2009). No measured shift was compared for Li.", "limits": "There is no silicon channel, gate metal or fixed charge, and the layer was put at the interface by hand. The potentials have no explicit long-range electrostatics. PET-MAD's energies favour large dipoles more than r²SCAN's do, so it probably exaggerates differences between layers. The slab's free faces can set its gap. The melt's height is fixed by an assumed volume for each oxide, which the added thickness mostly repeats.", "note": "This is one small glass. Its step scatters from glass to glass by 0.6 to 1.2 V, depending on the layer, so only the mean of many is a prediction. A state's shares are as our DFT code divides it among the atoms, and another division would give other shares.", "caution": "Some of these results are doubtful; see the notes after them.", "zero_of_the_shifts": "The blank only adds HfO₂ to HfO₂, which should shift nothing, yet its vacuum step lies 0.26 ± 0.05 V from that of the stack with no layer, for an unknown cause. So the zero of these shifts is unsure by about that much, and those from the blank were mostly more negative than the measured ones.", "threshold_shift_of_all_cells_V": {"mean": -0.707, "standard_error": 0.075, "cells": 128, "mean_from_the_stack_with_no_layer": -0.443}, "r2SCAN": {"vacuum_step_hafnia_less_silica_eV": -0.553, "slab_gap_eV": 4.044, "highest_filled_state_shares": {"Si": 0.0, "O": 0.95, "Hf": 0.05, "Dy": 0.0, "Li": 0.0}, "lowest_empty_state_shares": {"Si": 0.05, "O": 0.48, "Hf": 0.38, "Dy": 0.05, "Li": 0.03}, "threshold_shift_V": -1.364, "largest_force_left_eV_per_angstrom": 0.112, "dopants": {"Dy": {"effective_coordination_number": 4.67, "oxygen_bond_angstrom": 2.223, "share_of_its_oxygens_on_Si": 0.64, "share_of_its_oxygens_on_Hf": 0.73}, "Li": {"effective_coordination_number": 3.15, "oxygen_bond_angstrom": 1.959, "share_of_its_oxygens_on_Si": 0.42, "share_of_its_oxygens_on_Hf": 0.89}}, "Si_O_Si_bridges": 38, "oxygens_on_one_Si": 21, "O_O_bonds": 0}, "structure_from_the_learned_potentials": {"cell_angstrom": [10.5, 10.5, 28.0], "elements": "Si Si O O Si O Si O O O O O Si O O O Si O O O O Si O O Si O O O O O Si O O O O O O Si O O Si O O O Si O O O O O O Si O Si O O O Si O Si Si O Si Si Si Si Si O Si O Si O O O O Hf O Hf O O Hf O O Hf Hf Hf O Hf Hf O Hf O O O O O O O O Hf Hf O O O Hf Hf O Hf O O O O O Hf O O Hf Hf O O O Hf O O O O O Hf O O O Hf Hf O O O O Hf Hf Hf O O O O O O Dy Li O Li Dy Li Li O Li O O Li", "tags": "11101100101010010100111100111001100011101110011100100000011110100000011022212222111112112111122221212221221222112112221111211121112221221121212111111111111111", "positions_angstrom": [[0.822, 4.467, 16.23], [9.657, 4.021, 11.512], [9.477, 7.671, 10.046], [8.092, 8.083, 7.827], [0.155, 2.655, 9.134], [0.646, 5.489, 14.93], [3.524, 4.917, 7.853], [3.116, 3.634, 6.908], [2.696, 8.93, 10.701], [4.098, 6.416, 5.361], [5.23, 2.319, 9.284], [0.769, 2.7, 5.932], [4.288, 8.446, 15.119], [2.774, 8.664, 6.331], [2.64, 6.227, 7.494], [7.565, 1.297, 9.76], [5.498, 5.743, 5.993], [0.109, 3.906, 10.182], [1.29, 6.825, 5.405], [4.812, 10.078, 5.925], [5.28, 9.242, 10.338], [4.88, 3.67, 10.093], [8.663, 5.36, 11.368], [3.293, 1.654, 13.375], [6.309, 0.128, 6.119], [5.06, 5.32, 7.5], [8.374, 9.404, 14.506], [4.389, 3.224, 11.589], [3.664, 4.497, 9.417], [6.863, 2.955, 7.562], [2.055, 2.389, 6.888], [3.712, 0.771, 10.832], [8.266, 6.345, 15.907], [10.346, 6.828, 7.746], [1.585, 2.335, 8.446], [8.13, 5.674, 8.84], [3.766, 9.266, 16.447], [8.734, 1.367, 10.841], [5.769, 1.375, 12.567], [6.619, 6.899, 5.937], [7.106, 2.02, 15.717], [10.136, 1.379, 10.01], [6.759, 7.063, 10.615], [3.594, 10.123, 8.36], [2.75, 7.057, 6.1], [8.528, 2.845, 11.523], [6.261, 4.492, 10.454], [6.681, 8.725, 12.652], [6.418, 1.572, 5.36], [9.166, 7.465, 5.505], [8.602, 0.308, 12.024], [3.431, 10.082, 6.754], [10.021, 4.987, 5.995], [7.791, 7.989, 6.22], [2.642, 0.963, 6.39], [6.151, 4.342, 5.386], [6.517, 0.387, 7.704], [5.788, 8.098, 11.385], [1.308, 9.02, 18.182], [3.784, 9.863, 9.982], [4.225, 1.638, 12.073], [9.66, 3.036, 7.915], [7.411, 5.638, 10.294], [9.029, 7.041, 8.666], [10.364, 6.546, 6.135], [6.956, 3.012, 5.929], [6.589, 1.735, 8.59], [8.534, 3.008, 5.533], [9.867, 3.431, 6.34], [6.351, 0.601, 15.375], [9.903, 6.484, 15.543], [7.341, 9.453, 5.667], [5.986, 7.287, 22.634], [8.378, 9.036, 20.627], [3.178, 0.286, 22.581], [10.436, 9.469, 14.829], [5.657, 2.036, 20.823], [9.795, 0.282, 21.112], [5.985, 0.287, 22.634], [3.129, 9.037, 20.625], [8.872, 5.478, 18.532], [7.862, 2.024, 17.136], [4.807, 5.892, 16.728], [3.234, 2.117, 18.472], [9.971, 1.815, 17.637], [7.13, 9.036, 22.211], [9.48, 3.599, 18.879], [4.274, 4.162, 16.059], [4.544, 7.286, 21.107], [4.245, 4.407, 14.146], [7.441, 7.336, 14.275], [0.837, 8.881, 13.094], [4.556, 7.316, 12.039], [5.657, 5.536, 20.822], [3.128, 2.037, 20.625], [0.736, 0.283, 22.637], [3.128, 5.539, 20.625], [5.843, 7.993, 15.464], [8.426, 3.787, 22.586], [6.137, 7.208, 17.539], [1.882, 5.533, 22.212], [5.986, 3.787, 22.636], [0.406, 9.035, 20.824], [2.33, 4.361, 16.737], [7.131, 5.535, 22.212], [1.881, 2.034, 22.212], [10.461, 4.056, 12.849], [7.13, 2.035, 22.213], [0.736, 3.784, 22.64], [3.177, 3.786, 22.58], [4.194, 9.634, 13.981], [1.719, 6.485, 12.109], [8.378, 2.037, 20.628], [2.703, 8.074, 12.539], [10.326, 5.512, 17.055], [3.178, 7.286, 22.583], [9.794, 7.284, 21.112], [4.545, 3.787, 21.108], [4.082, 0.319, 18.898], [9.711, 0.02, 16.521], [7.975, 2.116, 14.288], [3.312, 0.654, 15.078], [0.406, 5.534, 20.825], [7.691, 8.569, 17.6], [10.429, 7.952, 16.13], [9.712, 7.217, 19.018], [0.405, 2.034, 20.827], [7.178, 0.155, 13.43], [4.303, 3.722, 18.864], [4.521, 7.532, 18.821], [0.738, 7.284, 22.637], [1.883, 9.033, 22.211], [9.794, 3.784, 21.113], [6.143, 3.321, 15.572], [8.427, 7.286, 22.587], [8.427, 0.285, 22.585], [6.613, 5.817, 13.429], [9.724, 9.04, 18.096], [4.545, 0.288, 21.109], [3.175, 9.077, 18.477], [5.656, 9.037, 20.821], [9.633, 0.322, 19.012], [8.378, 5.538, 20.627], [1.358, 1.891, 18.141], [3.358, 7.324, 14.464], [9.446, 7.051, 13.945], [10.254, 7.241, 11.917], [4.583, 6.134, 13.551], [1.464, 0.216, 15.117], [1.523, 4.989, 13.26], [6.177, 3.724, 13.335], [7.62, 9.953, 16.344], [7.389, 2.361, 19.052], [0.025, 3.078, 16.006], [9.787, 2.945, 14.226], [6.98, 5.652, 18.277], [3.805, 2.042, 16.468], [3.737, 5.528, 18.689]]}, "structure_after_r2SCAN": {"cell_angstrom": [10.5, 10.5, 28.0], "elements": "Si Si O O Si O Si O O O O O Si O O O Si O O O O Si O O Si O O O O O Si O O O O O O Si O O Si O O O Si O O O O O O Si O Si O O O Si O Si Si O Si Si Si Si Si O Si O Si O O O O Hf O Hf O O Hf O O Hf Hf Hf O Hf Hf O Hf O O O O O O O O Hf Hf O O O Hf Hf O Hf O O O O O Hf O O Hf Hf O O O Hf O O O O O Hf O O O Hf Hf O O O O Hf Hf Hf O O O O O O Dy Li O Li Dy Li Li O Li O O Li", "tags": "11101100101010010100111100111001100011101110011100100000011110100000011022212222111112112111122221212221221222112112221111211121112221221121212111111111111111", "positions_angstrom": [[0.662, 4.349, 16.174], [9.629, 3.98, 11.506], [9.456, 7.664, 10.05], [8.092, 8.083, 7.827], [0.15, 2.639, 9.134], [0.474, 5.39, 14.895], [3.524, 4.917, 7.853], [3.116, 3.634, 6.908], [2.626, 8.913, 10.685], [4.098, 6.416, 5.361], [5.213, 2.296, 9.265], [0.769, 2.7, 5.932], [4.148, 8.309, 15.084], [2.774, 8.664, 6.331], [2.64, 6.227, 7.494], [7.559, 1.284, 9.753], [5.498, 5.743, 5.993], [0.089, 3.881, 10.183], [1.29, 6.825, 5.405], [4.812, 10.078, 5.925], [5.214, 9.193, 10.313], [4.862, 3.636, 10.087], [8.634, 5.318, 11.355], [3.24, 1.554, 13.35], [6.309, 0.128, 6.119], [5.06, 5.32, 7.5], [8.279, 9.311, 14.46], [4.367, 3.174, 11.577], [3.657, 4.486, 9.415], [6.863, 2.955, 7.562], [2.055, 2.389, 6.888], [3.647, 0.752, 10.789], [8.073, 6.257, 15.851], [10.346, 6.828, 7.746], [1.585, 2.335, 8.446], [8.13, 5.674, 8.84], [3.612, 9.137, 16.399], [8.729, 1.332, 10.832], [5.703, 1.281, 12.519], [6.619, 6.899, 5.937], [6.999, 1.908, 15.694], [10.131, 1.354, 9.999], [6.71, 7.02, 10.592], [3.594, 10.123, 8.36], [2.75, 7.057, 6.1], [8.504, 2.804, 11.517], [6.252, 4.444, 10.424], [6.58, 8.673, 12.616], [6.418, 1.572, 5.36], [9.166, 7.465, 5.505], [8.579, 0.266, 12.007], [3.431, 10.082, 6.754], [10.021, 4.987, 5.995], [7.791, 7.989, 6.22], [2.642, 0.963, 6.39], [6.151, 4.342, 5.386], [6.517, 0.387, 7.704], [5.707, 8.037, 11.349], [1.198, 8.861, 18.161], [3.729, 9.833, 9.973], [4.165, 1.583, 12.046], [9.66, 3.036, 7.915], [7.387, 5.608, 10.28], [9.029, 7.041, 8.666], [10.364, 6.546, 6.135], [6.956, 3.012, 5.929], [6.589, 1.735, 8.59], [8.534, 3.008, 5.533], [9.867, 3.431, 6.34], [6.249, 0.491, 15.316], [9.721, 6.36, 15.518], [7.341, 9.453, 5.667], [5.864, 7.094, 22.614], [8.257, 8.843, 20.607], [3.057, 0.093, 22.562], [10.318, 9.354, 14.846], [5.536, 1.844, 20.803], [9.674, 0.09, 21.092], [5.864, 0.094, 22.615], [3.007, 8.845, 20.605], [8.743, 5.298, 18.54], [7.746, 1.871, 17.114], [4.728, 5.729, 16.667], [3.137, 1.93, 18.459], [9.875, 1.676, 17.629], [7.008, 8.843, 22.192], [9.373, 3.416, 18.856], [4.133, 4.018, 16.016], [4.422, 7.094, 21.088], [4.153, 4.273, 14.105], [7.297, 7.255, 14.208], [0.763, 8.768, 13.113], [4.471, 7.245, 11.978], [5.536, 5.343, 20.802], [3.006, 1.845, 20.605], [0.615, 0.09, 22.618], [3.006, 5.347, 20.606], [5.712, 7.89, 15.416], [8.305, 3.595, 22.566], [6.039, 7.047, 17.485], [1.76, 5.341, 22.193], [5.864, 3.595, 22.616], [0.285, 8.842, 20.805], [2.183, 4.278, 16.643], [7.009, 5.343, 22.193], [1.76, 1.842, 22.192], [10.426, 3.976, 12.844], [7.009, 1.843, 22.193], [0.614, 3.592, 22.62], [3.055, 3.594, 22.561], [4.017, 9.483, 13.924], [1.65, 6.42, 12.071], [8.256, 1.845, 20.608], [2.631, 8.015, 12.511], [10.117, 5.354, 16.994], [3.056, 7.094, 22.564], [9.672, 7.091, 21.093], [4.423, 3.595, 21.088], [3.974, 0.125, 18.872], [9.605, -0.121, 16.511], [7.873, 2.04, 14.27], [3.185, 0.528, 15.048], [0.284, 5.342, 20.806], [7.572, 8.436, 17.568], [10.269, 7.814, 16.123], [9.594, 7.037, 18.998], [0.284, 1.842, 20.808], [7.128, 0.093, 13.389], [4.182, 3.542, 18.832], [4.415, 7.347, 18.78], [0.616, 7.092, 22.617], [1.761, 8.84, 22.192], [9.672, 3.591, 21.094], [6.024, 3.199, 15.56], [8.306, 7.094, 22.567], [8.306, 0.092, 22.565], [6.493, 5.734, 13.352], [9.595, 8.871, 18.09], [4.424, 0.095, 21.09], [3.062, 8.89, 18.459], [5.535, 8.844, 20.802], [9.531, 0.163, 18.988], [8.256, 5.346, 20.608], [1.258, 1.787, 18.112], [3.247, 7.167, 14.419], [9.299, 6.951, 13.919], [10.191, 7.182, 11.936], [4.477, 6.005, 13.474], [1.335, 0.145, 15.074], [1.478, 4.932, 13.259], [6.1, 3.627, 13.34], [7.508, 9.833, 16.32], [7.245, 2.095, 19.034], [-0.106, 2.942, 15.969], [9.718, 2.799, 14.175], [6.864, 5.512, 18.267], [3.678, 1.903, 16.441], [3.656, 5.36, 18.684]]}, "notes_on_the_results": {"known_limit": "Where our DFT code holds a lanthanide's 4f shell in the core, it uses pslibrary's PAW files with an added f projector. That projector was set by agreement with VASP, so a repeat in VASP isn't wholly independent. "}, "run_times": ["melt and quench of 2 cells with the learned potential PET-MAD, 64 runs (158 atoms): 2,567 to 4,824 s each on 4 vCPUs (AMD EPYC, Intel Xeon).", "r²SCAN relaxation in our DFT code, 128 runs (158 atoms): 110 to 700 s each on 16 vCPUs (AMD EPYC, Intel Xeon).", "HSE06 single point in our DFT code, 4 runs (158 atoms): 462 to 659 s each on 16 vCPUs (AMD EPYC)."]}